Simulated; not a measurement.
{"formula": "PdH", "space_group": "Fm-3m", "property": "the thermal expansion, the Grüneisen parameter, and the volume and bulk modulus when warm", "method": {"name": "quasi-harmonic phonons, starting from the crystal as relaxed in r²SCAN", "program": "The DFT code; the learned potential PET-OMAD; the learned potential PET-MAD; the learned potential PET-OMat", "settings": {"functional": "PBEsol", "axes": false}, "run_in": "PBEsol", "in_general": "Phonons at a few wavevectors are calculated with the crystal pulled and pushed, after relaxing it in the chosen functional. Grüneisen's relation gives the expansion, at the volume of 0 K. Further anharmonicity and magnetic disorder are left out. For 50 simple crystals at 300 K, PBEsol and r²SCAN were typically 5–10% off measurement, and one time in ten a quarter off (Adachi, 2009; Corruccini and Gniewek, 1961; others). The DFT code gives the forces and stresses. Our own scripts take the compliance and the phonons by finite differences, and sum over the modes. Learned potentials, on structures that they relaxed, usually guide the choice of wavevectors and swelling."}, "structure": {"cell": {"a": 4.101}, "sites": [["Pd", "4a", 0, 0, 0], ["H", "4b", 0.5, 0.5, 0.5]], "relaxed_in": "r²SCAN", "starting_structure": "a measured one from the Crystallography Open Database"}, "values": {"mean_linear_thermal_expansion_at_300_K_by_PBEsol_in_10⁻⁶/K": null, "mean_linear_thermal_expansion_from_300_to_1000_K_by_PBEsol_in_10⁻⁶/K": null, "mean_Grüneisen_parameter_at_300_K_by_PBEsol": null, "thermal_pressure_coefficient_at_300_K_by_PBEsol_in_MPa/K": null, "Reuss_bulk_modulus_at_300_K_by_PBEsol_in_GPa": null, "heat_capacity_at_constant_pressure_at_300_K_by_PBEsol_in_J/(K·mol_of_atoms)": null, "volume_at_300_K_with_vibrations_by_PBEsol_in_Å³_per_atom": null, "mean_linear_thermal_expansion_at_300_K_in_the_full_quasi-harmonic_approximation_by_PBEsol_in_10⁻⁶/K": null, "share_of_the_positive_part_of_the_expansion_at_300_K_that_modes_with_a_negative_Grüneisen_parameter_cancel_by_PBEsol_in_%": null}, "notes_on_the_results": {"notes": ["Thermal expansion, quasi-harmonic to first order, in the DFT code with PBEsol, after relaxing the crystal again in that method, to 8.44 Å³ per atom. The expansion isn't settled, since some modes change so steeply with strain that the approximation fails by 300 K, as it does near a soft mode or in a very anharmonic crystal. The mode most at fault lies at 93 cm⁻¹, with 92% of its kinetic energy on Pd, and has a Grüneisen parameter of 16.5. Taken at face value it gives a mean linear coefficient of 65.1 × 10⁻⁶/K. The numbers that follow may be far off, and aren't counted as results. The phonons are frozen waves at 2 special wavevectors, in supercells of up to 8 atoms, with the crystal pulled and pushed by up to 0.8%. The wavevectors were chosen from the lattice alone, since none of the learned potentials could guide the choice.", "At 300 K the mean linear coefficient is 65.1 × 10⁻⁶/K. That is for the cell about which the crystal was pulled, since its energy at 0 K has no minimum near enough to be trusted. There the modes' mean Grüneisen parameter is 9.09, and the bulk modulus 201.2 GPa by Reuss's bound.", "The calculated modes' frequencies follow, in cm⁻¹ in the cell about which the crystal was pulled, with each one's Grüneisen parameter under an even pressure in brackets. At q = (1/4, 1/4, 1/4), which stands for 25.0% of the zone: 2 × 56 (5.76), 143 (3.20), 2 × 256 (14), 514 (4.18). At q = (3/4, 1/4, 1/4), which stands for 75.0% of the zone: 93 (17), 129 (3.21), 186 (4.43), 216 (16), 278 (11), 530 (3.82). Here q is in the reciprocal axes of the conventional cell.", "In DFT the crystal is stable at the wavevectors that were calculated, at the volume that it has at rest. The electrons are smeared by 0.25 eV, which can hide an instability that comes from states near the Fermi level. But in the learned potentials PET-OMAD, PET-MAD and PET-OMat, which relax the structure in place of DFT, the crystal has imaginary modes of 47i, 374i and 489i cm⁻¹ at rest or under a slight strain. None of the distortions that DFT tried, frozen in with nothing relaxed, lowers its energy noticeably. If it has a very soft mode after all, DFT's wavevectors miss what that adds. Left out are defects, melting and other changes of phase, and any anharmonicity beyond the modes' shift with strain."]}, "run_times": {"this_calculation": ["PBEsol single point, 20 runs: from 3 s (2 atoms, 23×23×23 k-mesh) to 22 s (8 atoms, 1,470 k-points) on 4 vCPUs, summing to 3.4 min.", "PBEsol relaxation, 2 runs (2 atoms, 5 steps): 3 s (17×17×17 k-mesh) and 4 s (23×23×23 k-mesh) on 4 vCPUs (AMD EPYC).", "The learned potential PET-OMAD, relaxation, and quasi-harmonic phonons in supercells (2-atom unit cell): 25 s on 4 vCPUs (Intel Xeon).", "The learned potential PET-MAD, relaxation, and quasi-harmonic phonons in supercells (2-atom unit cell): 33 s on 4 vCPUs (Intel Xeon).", "The learned potential PET-OMat, relaxation, and quasi-harmonic phonons in supercells (2-atom unit cell): 27 s on 4 vCPUs (Intel Xeon).", "The learned potential PET-MAD, search for soft phonons and shears in small supercells, with nothing relaxed (2-atom unit cell, 11 irreducible q-points): 28 s on 4 vCPUs (Intel Xeon).", "The learned potential PET-OMat, search for soft phonons and shears in small supercells, with nothing relaxed (2-atom unit cell, 11 irreducible q-points): 23 s on 4 vCPUs (Intel Xeon).", "Together these used 23 vCPU-minutes."]}}